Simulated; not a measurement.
{"material": "amorphous Al₀.₈Nb₀.₂O₁.₇ on GaN", "family": "amorphous insulators on GaN and silicon carbide", "design": {"channel": "GaN", "host": "Al", "guest": "Nb", "share": 0.2, "nitrogen": 0}, "what": "one cell of amorphous Al₀.₈Nb₀.₂O₁.₇", "formula": "Al35Nb9O75", "method": "Quenched from the melt with the learned potential PET-MAD, which also gave the vibrations, and relaxed with its cell in r²SCAN (our DFT code). The gap with vibrations is from one snapshot, so its difference from the gap at rest is noisy. A gap is at Γ. It passes over one filled level for every 20 anions, and up to as many empty ones that are spread over fewer than ten atoms. Our DFT code is version 0.2.0, and VASP is version 6.6.1, in our patched build r10. PET-MAD gives forces in two ways, as the gradient of its energy and by a quicker direct prediction, which needn't agree with it. This cell was quenched with the gradient, and the glasses in the method's own check against measurements with the direct forces. The optical permittivity is from r²SCAN in VASP.", "check_against_measurements": {"summary": "Barriers for holes were compared with 18 photoemission values from three groups, mostly of simple oxides on GaN. A change of insulator within one group's values was 0.63 eV off, against 1.03 eV for predicting no change, but among the metal oxides alone it was hardly better than predicting no change. Barriers for electrons failed the same check (1.6 eV off, no better than no change), and oxynitrides, the interface's own dipole and the other properties are unchecked.", "properties": {"barrier for holes": {"bar": "missed, with an error in a change of 0.63 eV, where 0.5 was allowed and predicting no change gives 1.03", "least_change_taken_as_resolved": "0.65 eV"}}, "failed": {"barrier for electrons": "an error in a change of 1.63 eV, against a bar of 0.50 and 1.60 for predicting no change"}}, "known_limit": "Against 12 measured cases on GaN and SiC, ten of this method's conduction edges were within about 0.8 eV, as often high as low. MgO's was about 3 eV too low, and that of an oxide of Al and Ti 1.5 eV too high. So a change in the barrier for electrons between insulators was no better than predicting none.", "caveats": ["By our own rule, a cell is partly crystallised if its cations' strongest Bragg peak is over half a perfect crystal's. Glassy ones have 0.15 to 0.4 of it, and some lie between.", "The hybrid's gaps of these glasses can miss those of real films by about 2 eV either way. Silica's is 9.9 eV against a measured 8.9 (Afanas'ev and Stesmans, 2000), and MgO's barriers on GaN are 2.3 eV for holes and 0.1 for electrons, against a measured 1.2 and 2.8 (Supardan and colleagues, 2019)."], "quench_ps": 13.8, "partly_crystallised": false, "density_g_cm3": 3.353, "optical_permittivity_zz": 3.075, "gap_ev": {"r2scan": 4.049, "hse06": 5.206, "dielectric_dependent_pbe0": 6.717, "dielectric_dependent_pbe0_with_vibrations": 6.463}, "cations": {"Al": {"anions_around": 4.429, "median_bond_angstrom": 1.796}, "Nb": {"anions_around": 5.778, "median_bond_angstrom": 1.959}}, "largest_force_left_ev_angstrom": 0.064, "structure_from_learned_potential": {"lattice_angstrom": [[11.45, 0.0, 0.0], [0.0, 11.45, 0.0], [0.0, 0.0, 11.45]], "sites_fractional": [["O", 0.6549, 0.9852, 0.3779], ["Al", 0.8725, 0.9218, 0.221], ["Nb", 0.6158, 0.0431, 0.9111], ["Al", 0.9187, 0.166, 0.5974], ["Nb", 0.2903, 0.1621, 0.2096], ["O", 0.1549, 0.6075, 0.0139], ["O", 0.3907, 0.7456, 0.074], ["O", 0.5593, 0.9178, 0.9888], ["O", 0.0954, 0.372, 0.9954], ["Al", 0.5531, 0.3352, 0.5724], ["O", 0.918, 0.5163, 0.0764], ["Al", 0.8228, 0.4106, 0.0129], ["O", 0.0218, 0.8797, 0.2085], ["O", 0.6485, 0.4445, 0.4842], ["Al", 0.5523, 0.0065, 0.261], ["Al", 0.0721, 0.4965, 0.0826], ["O", 0.6845, 0.2441, 0.3294], ["Al", 0.7367, 0.8636, 0.4715], ["O", 0.2213, 0.3769, 0.5327], ["Al", 0.6302, 0.5208, 0.1542], ["O", 0.5838, 0.6581, 0.1766], ["O", 0.6788, 0.3017, 0.676], ["O", 0.0012, 0.9639, 0.7689], ["O", 0.2548, 0.1798, 0.0322], ["O", 0.8008, 0.8585, 0.1024], ["O", 0.3758, 0.6281, 0.8829], ["Al", 0.5474, 0.2401, 0.2275], ["O", 0.2986, 0.5438, 0.4271], ["Nb", 0.4707, 0.8731, 0.5692], ["O", 0.2404, 0.6864, 0.5771], ["O", 0.4407, 0.758, 0.4626], ["O", 0.7941, 0.9155, 0.859], ["Al", 0.2781, 0.7107, 0.9753], ["O", 0.791, 0.1299, 0.5185], ["O", 0.2647, 0.1522, 0.392], ["O", 0.2934, 0.0043, 0.1965], ["O", 0.9947, 0.9976, 0.0058], ["O", 0.4674, 0.1292, 0.3152], ["Al", 0.5418, 0.7764, 0.0897], ["Nb", 0.198, 0.0516, 0.5122], ["O", 0.4459, 0.3746, 0.6774], ["O", 0.1126, 0.3155, 0.7394], ["Nb", 0.0004, 0.877, 0.6269], ["Al", 0.9877, 0.4008, 0.5041], ["Al", 0.1001, 0.3123, 0.2866], ["O", 0.1063, 0.1962, 0.1841], ["Al", 0.3146, 0.3921, 0.4094], ["Al", 0.7669, 0.543, 0.5122], ["Nb", 0.4264, 0.4915, 0.817], ["O", 0.5128, 0.1599, 0.9359], ["O", 0.6856, 0.4853, 0.0104], ["O", 0.9594, 0.6576, 0.2758], ["O", 0.3184, 0.2457, 0.8318], ["Al", 0.4226, 0.1593, 0.4702], ["O", 0.8432, 0.1361, 0.7329], ["O", 0.8374, 0.0726, 0.2431], ["Al", 0.9092, 0.5181, 0.2492], ["Al", 0.6789, 0.3961, 0.339], ["O", 0.4226, 0.2383, 0.1331], ["O", 0.583, 0.5383, 0.7897], ["O", 0.0293, 0.7877, 0.4599], ["O", 0.4867, 0.8821, 0.2076], ["Al", 0.7482, 0.1116, 0.3729], ["Al", 0.6741, 0.5911, 0.8967], ["O", 0.6451, 0.7236, 0.971], ["Al", 0.1066, 0.8333, 0.3306], ["Al", 0.108, 0.2194, 0.0297], ["O", 0.8797, 0.4798, 0.4223], ["O", 0.9888, 0.7315, 0.6993], ["O", 0.4441, 0.3202, 0.4473], ["O", 0.8559, 0.9071, 0.5704], ["O", 0.0254, 0.2877, 0.413], ["O", 0.7777, 0.6933, 0.4818], ["Nb", 0.8052, 0.7883, 0.953], ["O", 0.9167, 0.3187, 0.6164], ["Al", 0.9028, 0.7251, 0.394], ["Al", 0.8069, 0.3712, 0.7153], ["O", 0.7552, 0.4951, 0.2484], ["O", 0.053, 0.5245, 0.5777], ["O", 0.0274, 0.5318, 0.8204], ["O", 0.8304, 0.8541, 0.3485], ["O", 0.191, 0.7456, 0.8349], ["Al", 0.3072, 0.6937, 0.4286], ["O", 0.9818, 0.765, 0.9686], ["Al", 0.6823, 0.1449, 0.6453], ["Al", 0.0709, 0.6629, 0.8906], ["O", 0.1801, 0.9064, 0.6219], ["Al", 0.771, 0.152, 0.1232], ["O", 0.2547, 0.3363, 0.28], ["Al", 0.0608, 0.8697, 0.0581], ["O", 0.272, 0.4898, 0.7219], ["O", 0.5647, 0.3971, 0.2291], ["O", 0.3892, 0.9992, 0.501], ["O", 0.8131, 0.6464, 0.8597], ["Al", 0.2133, 0.5298, 0.5784], ["O", 0.2066, 0.8351, 0.0596], ["O", 0.5576, 0.1737, 0.5521], ["Al", 0.3887, 0.2466, 0.9727], ["O", 0.4274, 0.3987, 0.9478], ["O", 0.6287, 0.8641, 0.579], ["O", 0.3955, 0.8306, 0.7049], ["O", 0.8191, 0.291, 0.1037], ["Nb", 0.2688, 0.3052, 0.6941], ["O", 0.6198, 0.0461, 0.7482], ["O", 0.8644, 0.3768, 0.8606], ["Al", 0.2492, 0.7842, 0.6972], ["O", 0.771, 0.0998, 0.9744], ["O", 0.3023, 0.1675, 0.602], ["Al", 0.96, 0.5808, 0.6906], ["O", 0.051, 0.4454, 0.2288], ["O", 0.1482, 0.9679, 0.3891], ["O", 0.0442, 0.0834, 0.5701], ["Al", 0.0265, 0.3687, 0.8538], ["O", 0.01, 0.1969, 0.9091], ["Nb", 0.9161, 0.0607, 0.8739], ["Al", 0.3262, 0.8497, 0.1735], ["O", 0.6234, 0.1125, 0.1603], ["O", 0.821, 0.5185, 0.6564], ["O", 0.2488, 0.773, 0.3051]]}, "structure_after_r2scan": {"lattice_angstrom": [[11.378, -0.109, 0.105], [-0.109, 11.616, 0.19], [0.105, 0.19, 11.173]], "sites_fractional": [["O", 0.6411, 0.9812, 0.3961], ["Al", 0.8661, 0.9167, 0.2204], ["Nb", 0.6247, 0.0342, 0.8909], ["Al", 0.9425, 0.1858, 0.5315], ["Nb", 0.2971, 0.1605, 0.2045], ["O", 0.1567, 0.609, 0.0268], ["O", 0.3943, 0.7538, 0.0684], ["O", 0.5649, 0.9146, 0.9791], ["O", 0.1029, 0.3729, 0.9999], ["Al", 0.5549, 0.3375, 0.5744], ["O", 0.9239, 0.5072, 0.0821], ["Al", 0.8241, 0.4081, 0.0179], ["O", 0.0175, 0.8794, 0.2119], ["O", 0.6501, 0.4396, 0.4821], ["Al", 0.5431, 0.0037, 0.2707], ["Al", 0.0783, 0.4905, 0.092], ["O", 0.6824, 0.2403, 0.3298], ["Al", 0.7315, 0.8442, 0.4799], ["O", 0.1819, 0.4013, 0.5115], ["Al", 0.6342, 0.5225, 0.153], ["O", 0.5841, 0.6557, 0.1734], ["O", 0.6774, 0.2996, 0.6769], ["O", 0.9939, 0.9801, 0.7616], ["O", 0.259, 0.1819, 0.0263], ["O", 0.7946, 0.8534, 0.1001], ["O", 0.3706, 0.6224, 0.8909], ["Al", 0.5527, 0.2379, 0.2218], ["O", 0.3154, 0.557, 0.4321], ["Nb", 0.4821, 0.8931, 0.5894], ["O", 0.2363, 0.6962, 0.5758], ["O", 0.4321, 0.7963, 0.4716], ["O", 0.7871, 0.9174, 0.8516], ["Al", 0.2781, 0.7126, 0.9786], ["O", 0.7962, 0.135, 0.5157], ["O", 0.255, 0.1533, 0.3802], ["O", 0.3053, 0.0066, 0.187], ["O", 0.9829, 0.9919, 0.0068], ["O", 0.4622, 0.1333, 0.3171], ["Al", 0.5462, 0.7775, 0.0877], ["Nb", 0.2032, 0.0443, 0.5086], ["O", 0.4474, 0.3762, 0.6808], ["O", 0.1248, 0.3287, 0.7478], ["Nb", 0.9913, 0.8845, 0.624], ["Al", 0.0124, 0.4072, 0.5168], ["Al", 0.1064, 0.3038, 0.2937], ["O", 0.1103, 0.1939, 0.1871], ["Al", 0.3088, 0.4094, 0.4036], ["Al", 0.7756, 0.527, 0.5179], ["Nb", 0.4271, 0.5002, 0.8122], ["O", 0.5258, 0.152, 0.9223], ["O", 0.6922, 0.4892, 0.006], ["O", 0.9665, 0.652, 0.2807], ["O", 0.3261, 0.2233, 0.8181], ["Al", 0.4179, 0.171, 0.4719], ["O", 0.8061, 0.1399, 0.7573], ["O", 0.8321, 0.0637, 0.2488], ["Al", 0.9139, 0.5129, 0.2612], ["Al", 0.6789, 0.3898, 0.337], ["O", 0.4329, 0.2354, 0.1219], ["O", 0.5823, 0.551, 0.7799], ["O", 0.0229, 0.7972, 0.4586], ["O", 0.49, 0.8796, 0.2091], ["Al", 0.7375, 0.1051, 0.3763], ["Al", 0.6824, 0.592, 0.8837], ["O", 0.6522, 0.7202, 0.9609], ["Al", 0.1106, 0.8308, 0.3286], ["Al", 0.1131, 0.2219, 0.0295], ["O", 0.8912, 0.4675, 0.4276], ["O", 0.9858, 0.7421, 0.7023], ["O", 0.4289, 0.3291, 0.4551], ["O", 0.845, 0.9065, 0.5676], ["O", 0.0146, 0.2742, 0.4191], ["O", 0.7871, 0.6773, 0.4943], ["Nb", 0.8073, 0.792, 0.9479], ["O", 0.9318, 0.3073, 0.6228], ["Al", 0.9032, 0.7213, 0.3951], ["Al", 0.8147, 0.3478, 0.7209], ["O", 0.7576, 0.4959, 0.2514], ["O", 0.0402, 0.5404, 0.5962], ["O", 0.0269, 0.5385, 0.8321], ["O", 0.8138, 0.8377, 0.3449], ["O", 0.1909, 0.7458, 0.8398], ["Al", 0.3171, 0.706, 0.4317], ["O", 0.9809, 0.7643, 0.9721], ["Al", 0.6828, 0.1466, 0.6427], ["Al", 0.0717, 0.6628, 0.9025], ["O", 0.1761, 0.9104, 0.628], ["Al", 0.7678, 0.1439, 0.1245], ["O", 0.2585, 0.3432, 0.275], ["Al", 0.0588, 0.8718, 0.0573], ["O", 0.279, 0.4943, 0.7101], ["O", 0.5673, 0.3939, 0.2247], ["O", 0.388, 0.0179, 0.5196], ["O", 0.822, 0.6495, 0.8395], ["Al", 0.2006, 0.5445, 0.5812], ["O", 0.2055, 0.8377, 0.0605], ["O", 0.5573, 0.1836, 0.547], ["Al", 0.3996, 0.2377, 0.9595], ["O", 0.4252, 0.3903, 0.9334], ["O", 0.6268, 0.8266, 0.5925], ["O", 0.3919, 0.8355, 0.7149], ["O", 0.8056, 0.2858, 0.1068], ["Nb", 0.2777, 0.3084, 0.6934], ["O", 0.6003, 0.0265, 0.7198], ["O", 0.8714, 0.3722, 0.867], ["Al", 0.2448, 0.7893, 0.6974], ["O", 0.7684, 0.0867, 0.9815], ["O", 0.2812, 0.1846, 0.5881], ["Al", 0.9337, 0.5933, 0.7149], ["O", 0.0529, 0.4374, 0.2418], ["O", 0.1713, 0.956, 0.3847], ["O", 0.0389, 0.0702, 0.548], ["Al", 0.0326, 0.3817, 0.8574], ["O", 0.014, 0.1977, 0.9116], ["Nb", 0.9145, 0.0717, 0.8709], ["Al", 0.3295, 0.8525, 0.1697], ["O", 0.6214, 0.1052, 0.1692], ["O", 0.8174, 0.4985, 0.6669], ["O", 0.2518, 0.7702, 0.3001]]}, "run_times": ["r²SCAN and HSE06 on the channel's crystal in our DFT code (4 atoms): 11 s on 16 vCPUs (Intel Xeon).", "melt and quench of the insulator on the channel with PET-MAD, 10 runs (301 atoms): 897 to 3,770 s each on 16 vCPUs (AMD EPYC, Intel Xeon).", "r²SCAN relaxation of the stack in our DFT code, 10 runs (391 atoms): 380 to 1,003 s each on 16 vCPUs (AMD EPYC, Intel Xeon).", "melt, quench and vibrations of the glass with PET-MAD, on its energy's gradient, 6 runs (119 atoms): 3,544 to 3,651 s each on 4 vCPUs (AMD EPYC).", "r²SCAN relaxation of the glass in our DFT code, 6 runs (119 atoms): 102 to 471 s each on 16 vCPUs (AMD EPYC, Intel Xeon).", "levels of the glass in our DFT code, once with HSE06 and twice with dielectric-dependent PBE0, 6 runs (119 atoms): 171 to 263 s each on 16 vCPUs (AMD EPYC)."]}